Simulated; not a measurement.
{"series": "Exchange of NMe2 in Si(NMe2)3Z with NH3, in the gas", "what_changes": "the ligand Z, which stays", "about": "These values are gathered from the members' own records, and the series may have further members that aren't given here. A pair of members is compared in the methods that have both. The methods disagree on it if two put it in opposite orders, each by more than any stated margin, and it's otherwise too close to tell if one is within that margin. Signs are counted likewise. A percentage is null where the mean size is within the margin. Agreement between methods doesn't show that they're right.", "quantities": [{"quantity": "the reaction's enthalpy at 298 K, in kJ/mol", "methods_and_checks": ["Single points, in Gaussian bases, on PBE0-D3(BJ) structures, with shared vibrational and spin–orbit terms. CCSD(T) is in a triple-zeta basis, with MP2's correction to quadruple zeta. A member may never have been made. The check that follows covers only the members that are marked as within it. On 30 measured exchange enthalpies (nearly all the mean, per ligand, of replacing all of a centre's halides, methyls or hydrides with HF or water), ωB97M-V is off by a mean of 5 kJ/mol (11%), and passes the marks that were set beforehand."], "members": [{"member": "SiH(NMe2)3 (Z = H)", "ωB97M-V": 5.6, "PBE0-D3(BJ)": 4.8, "r²SCAN-D4": 4.2, "ωB97M(2)": 5.4, "CCSD(T)": 5.8}, {"member": "SiMe(NMe2)3 (Z = Me)", "ωB97M-V": 6.0, "PBE0-D3(BJ)": 4.9, "r²SCAN-D4": 3.6, "ωB97M(2)": 5.5, "CCSD(T)": 6.4}, {"member": "Si(NMe2)4 (Z = NMe2, dimethylamido)", "ωB97M-V": 8.6, "PBE0-D3(BJ)": 7.1, "r²SCAN-D4": 6.3, "ωB97M(2)": 8.4, "CCSD(T)": 9.1}], "agreement": {"margin": 4.0, "all methods": {"on_each_member's_sign": {"agree": 2, "disagree": 0, "too_close_to_tell": 1}, "on_each_pair's_order": {"agree": 0, "disagree": 0, "too_close_to_tell": 3}}, "PBE0-D3(BJ) against ωB97M-V": {"on_each_member's_sign": {"agree": 3, "disagree": 0}, "on_each_pair's_order": {"agree": 0, "disagree": 0, "too_close_to_tell": 3}, "mean_difference": -1.13, "mean_absolute_difference_as_percent_of_the_mean_size": 16.8, "mean_absolute_difference_in_changes_between_members_as_percent_of_their_mean_size": null}, "r²SCAN-D4 against ωB97M-V": {"on_each_member's_sign": {"agree": 2, "disagree": 0, "too_close_to_tell": 1}, "on_each_pair's_order": {"agree": 0, "disagree": 0, "too_close_to_tell": 3}, "mean_difference": -2.03, "mean_absolute_difference_as_percent_of_the_mean_size": 30.2, "mean_absolute_difference_in_changes_between_members_as_percent_of_their_mean_size": null}, "ωB97M(2) against ωB97M-V": {"on_each_member's_sign": {"agree": 3, "disagree": 0}, "on_each_pair's_order": {"agree": 0, "disagree": 0, "too_close_to_tell": 3}, "mean_difference": -0.3, "mean_absolute_difference_as_percent_of_the_mean_size": 4.5, "mean_absolute_difference_in_changes_between_members_as_percent_of_their_mean_size": null}, "CCSD(T) against ωB97M-V": {"on_each_member's_sign": {"agree": 3, "disagree": 0}, "on_each_pair's_order": {"agree": 0, "disagree": 0, "too_close_to_tell": 3}, "mean_difference": 0.367, "mean_absolute_difference_as_percent_of_the_mean_size": 5.4, "mean_absolute_difference_in_changes_between_members_as_percent_of_their_mean_size": null}}}, {"quantity": "the saddle point's enthalpy over the separate reactants at 298 K, in kJ/mol", "methods_and_checks": ["Single points, in Gaussian bases, on PBE0-D3(BJ) structures, with shared vibrational and spin–orbit terms. CCSD(T) is in a triple-zeta basis, with MP2's correction to quadruple zeta. A member may never have been made. The check that follows covers only the members that are marked as within it. A check on 9 measured activation energies (of β-hydride elimination from alkyls of B, Al and Ga, and of the decay of SiH4, Si2H6 and GeH4) missed its marks, as only 5 gave a saddle in PBE0. With ωB97M-V added for such saddles, 9 of the same cases give one, and ωB97M-V is off by a mean of 10 kJ/mol (6.3%), and most on Si2H6, whose saddle lies under its products. Its changes between like molecules are 83% off, and too few are clear for a verdict. Any complex of the two reactants isn't calculated here. Where a Lewis acid meets a base such as NH3 or H2O, the barrier from their complex can be higher by 100 kJ/mol or more."], "members": [{"member": "SiH(NMe2)3 (Z = H)", "ωB97M-V": 109.5, "PBE0-D3(BJ)": 95.5, "r²SCAN-D4": 94.4, "ωB97M(2)": 110.4, "CCSD(T)": 109.7}, {"member": "SiMe(NMe2)3 (Z = Me)", "ωB97M-V": 150.9, "PBE0-D3(BJ)": 141.3, "r²SCAN-D4": 138.0, "ωB97M(2)": 151.6, "CCSD(T)": 150.3}, {"member": "Si(NMe2)4 (Z = NMe2, dimethylamido)", "ωB97M-V": 153.0, "PBE0-D3(BJ)": 142.3, "r²SCAN-D4": 139.3, "ωB97M(2)": 153.7, "CCSD(T)": 152.9}], "agreement": {"margin": 4.0, "all methods": {"on_each_member's_sign": {"agree": 3, "disagree": 0}, "on_each_pair's_order": {"agree": 2, "disagree": 0, "too_close_to_tell": 1}}, "PBE0-D3(BJ) against ωB97M-V": {"on_each_member's_sign": {"agree": 3, "disagree": 0}, "on_each_pair's_order": {"agree": 2, "disagree": 0, "too_close_to_tell": 1}, "mean_difference": -11.4, "mean_absolute_difference_as_percent_of_the_mean_size": 8.3, "mean_absolute_difference_in_changes_between_members_as_percent_of_their_mean_size": 10.1}, "r²SCAN-D4 against ωB97M-V": {"on_each_member's_sign": {"agree": 3, "disagree": 0}, "on_each_pair's_order": {"agree": 2, "disagree": 0, "too_close_to_tell": 1}, "mean_difference": -13.9, "mean_absolute_difference_as_percent_of_the_mean_size": 10.1, "mean_absolute_difference_in_changes_between_members_as_percent_of_their_mean_size": 5.1}, "ωB97M(2) against ωB97M-V": {"on_each_member's_sign": {"agree": 3, "disagree": 0}, "on_each_pair's_order": {"agree": 2, "disagree": 0, "too_close_to_tell": 1}, "mean_difference": 0.767, "mean_absolute_difference_as_percent_of_the_mean_size": 0.6, "mean_absolute_difference_in_changes_between_members_as_percent_of_their_mean_size": 0.5}, "CCSD(T) against ωB97M-V": {"on_each_member's_sign": {"agree": 3, "disagree": 0}, "on_each_pair's_order": {"agree": 2, "disagree": 0, "too_close_to_tell": 1}, "mean_difference": -0.167, "mean_absolute_difference_as_percent_of_the_mean_size": 0.2, "mean_absolute_difference_in_changes_between_members_as_percent_of_their_mean_size": 1.8}}}]}